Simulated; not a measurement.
{"formula": "Li2H2Te", "space_group": "Immm", "property": "spin–orbit splittings at the band edges", "method": {"name": "r²SCAN with spin–orbit coupling", "program": "dft", "known_error": "In our tests on 11 semiconductors with no atom heavier than tellurium, r²SCAN's split-off energies were typically 5% under the measured ones (in Carrier and Wei, arXiv:cond-mat/0403409), while its gaps are usually too narrow, and its spin splittings have had only one test against measurement (Sakano et al., arXiv:1205.3005)."}, "notes": ["The bands, and so the gap, were made self-consistent with spin–orbit coupling, with no atom moved.", "The crystal has an inversion, which with time reversal keeps every level twofold, so no band's spins are split.", "Coordinates of k are in the reciprocal axes of the conventional cell.", "The remaining notes are on the crystal's structure and ground state.", "The gap in r²SCAN is typically 20 to 30% too narrow, by our tests.", "With spin–orbit coupling a gap in r²SCAN is usually too narrow, so it needn't be nearer the real one than the gap without."], "structure": {"cell": {"a": 4.641, "b": 4.827, "c": 6.797}, "sites": [["Li", "4i", 0, 0, 0.2582], ["H", "4g", 0, 0.4226, 0], ["Te", "2b", 0, 0.5, 0.5]], "relaxed_in": "r²SCAN", "starting_structure": "a calculated one from the Alexandria database"}, "values": {"r²SCAN_gap_without_the_coupling_eV": 3.54, "r²SCAN_gap_with_the_coupling_eV": 3.33, "valence_top_at": "Γ", "conduction_bottom_at": "zone-boundary point k = (0, 0.5, 0.5)", "valence_split_off_energy_eV": 0.78, "valence_spin_splitting_meV": 0, "valence_spin_splitting_coefficient_α_eV_Å": 0, "conduction_spin_splitting_meV": 0, "conduction_spin_splitting_coefficient_α_eV_Å": 0}, "ground_state": {"method": "r²SCAN", "program": "dft", "energy_above_hull_meV_per_atom": 74, "magnetic_order": "none"}, "notes_on_the_results": {"notes": ["Without the coupling, the valence edge at Γ has three levels within 287 meV. With it, the second pair of levels there lies 169 meV lower than the first, and the third 892 meV lower. That fits one threefold level which the crystal field has split, with a split-off energy of 780 meV, though the levels' orbitals weren't examined.", "Without the coupling, the conduction edge isn't a threefold level that lies clear of the other bands, so it gets no split-off energy."]}, "run_times": {"this_property": ["r²SCAN+SOC single point with band energies (5 atoms, 5×5×5 k-mesh, with a search for the band edges over many further k-points): 7 s on 16 vCPUs (Intel Xeon)."]}}